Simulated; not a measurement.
{"what": "Decomposition of SiI3OCH(CH2N(CH3)2)(CH3) in the gas", "formula": "SiC5H12NOI3", "about": "The first step by which one uncharged molecule falls into two, in the gas, which competes with atomic layer deposition. Routes of several steps, chains of radicals, reactions between molecules and those on surfaces weren't searched, and any of them can be far faster. The molecule is a precursor, a co-reactant or a possible by-product of a cycle that deposits a conductor, and may never have been made. Formulas show which atoms are joined, and no multiple bonds.", "method": {"program": "The DFT code, in Gaussian basis sets, with all electrons and scalar relativity (X2C), but for the values that are marked as in plane waves.", "search": "The learned potential OrbMol-v2 searched each species' shapes, conformers and spins. It also ranked the breaking of every bond outside a ring, and the usual eliminations, in which an atom or group moves through a ring of up to six to another that then leaves. It sought the saddles of up to six with low products. DFT followed the loss of each ligand from a metal, and what the potential found likeliest of the rest. Retro-ene steps, those that break two bonds of a ring, and most within one alkyl group weren't searched.", "structures": "The lowest few forms of each low spin, and the saddles, were relaxed in PBE0-D3(BJ), which also gave the harmonic vibrations. That used x2c-TZVPPall on C and H, and the energies' basis on other atoms.", "energies": "Single points on those structures, each with a search for lower electronic states, in x2c-TZVPPall (quadruple zeta from K on) with added diffuse functions, and with no counterpoise correction. Open shells are unrestricted, and so is a singlet where that lowers it. Each species has the spin that is lowest in ωB97M-V, which is the main method, and a saddle has the molecule's. ωB97M(2) is a double hybrid, which can fail badly for a partly filled d shell.", "CCSD(T)": "On restricted Hartree–Fock orbitals, in x2c-TZVPPall, plus MP2's change on going to x2c-QZVPPall with added diffuse functions. Hf to Hg instead have cc-pwCVTZ-PP and cc-pwCVQZ-PP, with core potentials. The valence is correlated, with any shells just under it. It isn't extrapolated to a complete basis.", "plane_waves": "Four functionals that are used on metals' surfaces are shown for comparison, and enter no rate. They are PAW single points on the same structures and spins, with 10 Å or more between periodic images, and cutoffs centred on 510 or 570 eV. RPBE has no dispersion, and optB88-vdW is close kin to rev-vdW-DF2, so their agreement shows little.", "thermal_terms": "An ideal gas of rigid rotors with unscaled harmonic vibrations, in one conformer. The entropy of modes under about 100 cm⁻¹ is damped by Grimme's formula. All the methods share these terms, and the spin–orbit shift.", "charges_and_bond_orders": "Intrinsic charges come from the DFT code's own form of intrinsic atomic orbitals, and bond orders are Wiberg–Mayer indices in similar orbitals.", "rates": "A channel with a saddle has transition-state theory's rate, with no tunnelling. One without is a rough ceiling, as no path was calculated: the equilibrium constant, times the rate at which its products would rejoin at every collision of hard spheres 5 Å across. That ceiling and kT/h cap every channel. A barrier to rejoining, a change of spin or the need to line up can make the real rate lower by powers of ten. Each is then slowed to 100 Pa of N2 by Lindemann and Hinshelwood's formula, with strong collisions and harmonic states. They're forward rates alone, and an error of 10 kJ/mol changes one 8-fold at 300 °C. The shared entropies' error can be tenfold too, and isn't in the spread."}, "check_against_measurements": "On 36 measured main-group bond enthalpies (nearly all to H, halogens or alkyls, and none of them to Ga or In), ωB97M-V is off by a mean of 10 kJ/mol (3.1%), and passes the marks that were set beforehand. A check on 9 measured activation energies (of β-hydride elimination from alkyls of B, Al and Ga, and of the decay of SiH4, Si2H6 and GeH4) missed its marks, as only 5 gave a saddle in PBE0. With ωB97M-V added for such saddles, 9 of the same cases give one, and ωB97M-V is off by a mean of 10 kJ/mol (6.3%), and most on Si2H6, whose saddle lies under its products. Its changes between like molecules are 83% off, and too few are clear for a verdict. Against 5 measured rates of silanes' and aluminium alkyls' eliminations at high pressure, the rates were off by a mean factor of 18.1 in ωB97M-V, 19.8 in PBE0-D3(BJ) and 86.0 in r²SCAN-D4. As free-energy barriers, in ωB97M-V, 8 differences between them of over 0.2 eV (0.68 on average) were 29% off, and 100% had the right sign. So ωB97M-V missed our pass mark (tenfold, with differences under 50% off and 85% right in sign). No transition metal's rate was checked, nor the slowing at low pressure.", "searched": {"starts_of_the_molecule": 44, "channels_ranked_by_the_learned_potential": 17, "saddles_sought": 5, "saddles_that_it_found": 4}, "doubts": ["Some of these results are doubtful; see the notes after them."], "channels": [{"reaction": "SiI3OCH(CH2N(CH3)2)(CH3) → SiI2OCH(CH2N(CH3)2)(CH3) + I", "how": "a covalent bond breaks", "products_less_the_molecule": {"enthalpy_at_298_K_kJ_per_mol": {"ωB97M-V": 246.8, "PBE0-D3(BJ)": 245.1, "r²SCAN-D4": 234.9, "ωB97M(2)": 256.3, "CCSD(T)": 253.7}, "agreement": "They agree on its sign, and span 21 kJ/mol, or 9% of ωB97M-V's.", "the_same_in_plane_waves": {"rev-vdW-DF2": 232.2, "r²SCAN+rVV10": 236.0, "optB88-vdW": 232.1, "RPBE": 210.8}, "spin–orbit_shift_within_those_kJ_per_mol (self-consistent two-component PBE0's)": -31.5, "PBE0-D3(BJ)_entropy_at_298_K_and_1_bar_J_per_mol_K": 134}, "ceiling_on_the_forward_rate_at_300_°C": {"log10_per_s_in_100_Pa_of_N2": {"ωB97M-V": -5.6, "PBE0-D3(BJ)": -5.5, "r²SCAN-D4": -4.5, "ωB97M(2)": -6.5, "CCSD(T)": -6.3}, "in_ωB97M-V": {"at_high_pressure": {"log10_per_s": -5.6, "Arrhenius_energy_kJ_per_mol": 249, "log10_of_the_prefactor_per_s": 17.1}, "log10_of_the_share_of_10_Pa_of_this_reactant_that_this_step_alone_would_split_at_equilibrium": -5.6}}}, {"reaction": "SiI3OCH(CH2N(CH3)2)(CH3) → CH3N(CH3)CH2CHCH2 + SiI3OH", "how": "H moves from C to O through a ring of 4 atoms, and the bond between that O and C breaks", "products_less_the_molecule": {"enthalpy_at_298_K_kJ_per_mol": {"ωB97M-V": 80.9, "PBE0-D3(BJ)": 86.8, "r²SCAN-D4": 77.8, "ωB97M(2)": 81.3, "CCSD(T)": 78.5}, "agreement": "They agree on its sign, and span 9 kJ/mol, or 11% of ωB97M-V's.", "the_same_in_plane_waves": {"rev-vdW-DF2": 74.1, "r²SCAN+rVV10": 82.5, "optB88-vdW": 77.5, "RPBE": 15.7}, "PBE0-D3(BJ)_entropy_at_298_K_and_1_bar_J_per_mol_K": 212}, "saddle": {"notes": "It's the lowest of 32 tries with the learned potential, refined in PBE0-D3(BJ). Only the potential's own saddle, which lies close by, was followed downhill to both sides.", "over_the_molecule": {"enthalpy_at_298_K_kJ_per_mol": {"ωB97M-V": 217.7, "PBE0-D3(BJ)": 212.6, "r²SCAN-D4": 194.8, "ωB97M(2)": 220.3, "CCSD(T)": 227.2}, "agreement": "They agree on its sign, and span 32 kJ/mol, or 15% of ωB97M-V's.", "the_same_in_plane_waves": {"rev-vdW-DF2": 185.7, "r²SCAN+rVV10": 196.2, "optB88-vdW": 185.3, "RPBE": 170.4}, "spin–orbit_shift_within_those_kJ_per_mol (self-consistent two-component PBE0's)": 0.3, "PBE0-D3(BJ)_entropy_at_298_K_and_1_bar_J_per_mol_K": 14}, "in_PBE0-D3(BJ)": {"imaginary_wavenumber_cm⁻¹": 876, "breaking": [{"bond": "C–H", "length_Å": 1.204, "PBE0_order": 0.57}, {"bond": "C–O", "length_Å": 2.318, "PBE0_order": 0.16}], "forming": [{"bond": "O–H", "length_Å": 1.555, "PBE0_order": 0.17}], "atoms_Å": "C 0.000 0.000 0.000; H 1.126 0.427 -0.021; H 0.003 -1.020 0.366; H -0.378 0.181 -1.000; C -0.182 1.006 0.952; H -0.386 2.018 0.623; C -0.165 0.808 2.405; H 0.436 1.615 2.863; H -1.205 1.048 2.686; N 0.166 -0.513 2.858; C -0.428 -0.797 4.147; H -1.514 -0.695 4.092; H -0.202 -1.826 4.427; H -0.054 -0.138 4.946; C 1.602 -0.734 2.887; H 2.110 -0.087 3.618; H 1.799 -1.774 3.149; H 2.044 -0.534 1.912; O 2.011 1.598 0.491; Si 3.280 2.364 1.008; I 5.158 0.850 1.495; I 4.102 4.072 -0.548; I 2.735 3.528 3.129"}}, "forward_rate_at_300_°C": {"log10_per_s_in_100_Pa_of_N2": {"ωB97M-V": -6.1, "PBE0-D3(BJ)": -5.7, "r²SCAN-D4": -4.0, "ωB97M(2)": -6.4, "CCSD(T)": -7.0}, "in_ωB97M-V": {"at_high_pressure": {"log10_per_s": -6.1, "Arrhenius_energy_kJ_per_mol": 222, "log10_of_the_prefactor_per_s": 14.1}, "log10_of_the_share_of_10_Pa_of_this_reactant_that_this_step_alone_would_split_at_equilibrium": 0.0}}}, {"reaction": "SiI3OCH(CH2N(CH3)2)(CH3) → SiI3OCH(CH2NCH3)(CH3) + CH3", "how": "a covalent bond breaks", "products_less_the_molecule": {"enthalpy_at_298_K_kJ_per_mol": {"ωB97M-V": 311.6, "PBE0-D3(BJ)": 287.2, "r²SCAN-D4": 258.3, "ωB97M(2)": 314.6, "CCSD(T)": 307.8}, "agreement": "They agree on its sign, and span 56 kJ/mol, or 18% of ωB97M-V's.", "the_same_in_plane_waves": {"rev-vdW-DF2": 278.7, "r²SCAN+rVV10": 258.4, "optB88-vdW": 274.9, "RPBE": 247.1}, "spin–orbit_shift_within_those_kJ_per_mol (self-consistent two-component PBE0's)": -1.2, "PBE0-D3(BJ)_entropy_at_298_K_and_1_bar_J_per_mol_K": 169}, "ceiling_on_the_forward_rate_at_300_°C": {"log10_per_s_in_100_Pa_of_N2": {"ωB97M-V": -9.3, "PBE0-D3(BJ)": -7.1, "r²SCAN-D4": -4.5, "ωB97M(2)": -9.6, "CCSD(T)": -9.0}, "in_ωB97M-V": {"at_high_pressure": {"log10_per_s": -9.3, "Arrhenius_energy_kJ_per_mol": 315, "log10_of_the_prefactor_per_s": 19.4}, "log10_of_the_share_of_10_Pa_of_this_reactant_that_this_step_alone_would_split_at_equilibrium": -7.6}}}, {"reaction": "SiI3OCH(CH2N(CH3)2)(CH3) → SiI3OC(CH2)(CH3) + HN(CH3)2", "how": "an elimination", "products_less_the_molecule": {"enthalpy_at_298_K_kJ_per_mol": {"ωB97M-V": 80.2, "PBE0-D3(BJ)": 83.1, "r²SCAN-D4": 73.5, "ωB97M(2)": 82.5, "CCSD(T)": 80.4}, "agreement": "They agree on its sign, and span 10 kJ/mol, or 12% of ωB97M-V's.", "the_same_in_plane_waves": {"rev-vdW-DF2": 72.9, "r²SCAN+rVV10": 78.1, "optB88-vdW": 73.5, "RPBE": 15.1}, "PBE0-D3(BJ)_entropy_at_298_K_and_1_bar_J_per_mol_K": 198}, "saddle": "In 48 tries the learned potential found no saddle that joins these, which doesn't show that there is none. It has no rate."}, {"reaction": "SiI3OCH(CH2N(CH3)2)(CH3) → SiIOCH(CH2N(CH3)2)(CH3) + I2", "how": "an elimination", "products_less_the_molecule": {"enthalpy_at_298_K_kJ_per_mol": {"ωB97M-V": 208.2, "PBE0-D3(BJ)": 219.9, "r²SCAN-D4": 224.3, "ωB97M(2)": 213.6, "CCSD(T)": 216.3}, "agreement": "They agree on its sign, and span 16 kJ/mol, or 8% of ωB97M-V's.", "the_same_in_plane_waves": {"rev-vdW-DF2": 189.5, "r²SCAN+rVV10": 224.6, "optB88-vdW": 191.0, "RPBE": 174.5}, "spin–orbit_shift_within_those_kJ_per_mol (self-consistent two-component PBE0's)": -2.7, "PBE0-D3(BJ)_entropy_at_298_K_and_1_bar_J_per_mol_K": 151}, "saddle": "The learned potential found a saddle, but neither PBE0-D3(BJ) nor ωB97M-V gave one from it that joins these. It has no rate."}], "these_channels_together": {"conditions": "10 Pa of the vapour in 100 Pa of N2. In ωB97M-V at 300 °C the fastest is SiI3OCH(CH2N(CH3)2)(CH3) → SiI2OCH(CH2N(CH3)2)(CH3) + I, which has only a ceiling. It's for single molecules, with no oligomer counted.", "fastest_of_them_at_300_°C": {"ωB97M-V": "SiI3OCH(CH2N(CH3)2)(CH3) → SiI2OCH(CH2N(CH3)2)(CH3) + I", "PBE0-D3(BJ)": "SiI3OCH(CH2N(CH3)2)(CH3) → SiI2OCH(CH2N(CH3)2)(CH3) + I", "r²SCAN-D4": "SiI3OCH(CH2N(CH3)2)(CH3) → CH3N(CH3)CH2CHCH2 + SiI3OH", "ωB97M(2)": "SiI3OCH(CH2N(CH3)2)(CH3) → CH3N(CH3)CH2CHCH2 + SiI3OH", "CCSD(T)": "SiI3OCH(CH2N(CH3)2)(CH3) → SiI2OCH(CH2N(CH3)2)(CH3) + I"}, "log10_of_the_ceiling_on_the_forward_rate_per_s": {"100 °C": {"ωB97M-V": -16.9, "PBE0-D3(BJ)": -16.2, "r²SCAN-D4": -13.7, "ωB97M(2)": -17.3, "CCSD(T)": -18.1}, "200 °C": {"ωB97M-V": -10.1, "PBE0-D3(BJ)": -9.7, "r²SCAN-D4": -7.8, "ωB97M(2)": -10.6, "CCSD(T)": -11.0}, "300 °C": {"ωB97M-V": -5.5, "PBE0-D3(BJ)": -5.2, "r²SCAN-D4": -3.8, "ωB97M(2)": -6.1, "CCSD(T)": -6.2}, "400 °C": {"ωB97M-V": -2.2, "PBE0-D3(BJ)": -2.0, "r²SCAN-D4": -0.7, "ωB97M(2)": -2.8, "CCSD(T)": -2.7}}, "spread_across_methods_in_powers_of_ten": {"100 °C": 4.4, "200 °C": 3.2, "300 °C": 2.4, "400 °C": 2.1}, "°C_at_which_the_ceiling_on_the_forward_rate_reaches_0.01_per_s": {"ωB97M-V": 405, "PBE0-D3(BJ)": 400, "r²SCAN-D4": 355, "ωB97M(2)": 430, "CCSD(T)": 425}, "°C_at_which_SiI3OCH(CH2N(CH3)2)(CH3) → SiI2OCH(CH2N(CH3)2)(CH3) + I_alone_would_split_1%_of_10_Pa_of_its_reactant_at_equilibrium": {"ωB97M-V": 560, "PBE0-D3(BJ)": 555, "r²SCAN-D4": 520, "ωB97M(2)": 590, "CCSD(T)": 585}}, "species": [{"species": "SiI3OCH(CH2N(CH3)2)(CH3)", "spin_in_ωB97M-V": "singlet", "in_PBE0-D3(BJ)": {"bond_lengths_Å": {"C–H": [1.09, 1.1], "C–C": [1.51], "C–O": [1.43], "C–N": [1.45], "Si–O": [1.61], "Si–I": [2.44]}, "dipole_moment_D": 3.49, "highest_filled_level_eV": -6.62, "orbital_gap_eV": 4.88, "zero_point_energy_kJ_per_mol": 463.0, "entropy_at_298_K_J_per_mol_K": 548, "atoms_Å": "C 0.000 0.000 0.000; H -0.324 -0.351 -0.979; H -0.851 -0.050 0.682; H 0.314 1.041 -0.090; C 1.139 -0.848 0.514; H 1.986 -0.785 -0.178; C 1.579 -0.439 1.905; H 1.714 0.656 1.934; H 0.763 -0.683 2.589; N 2.770 -1.142 2.328; C 2.857 -1.254 3.766; H 1.966 -1.746 4.156; H 3.721 -1.864 4.033; H 2.963 -0.274 4.261; C 3.973 -0.548 1.792; H 4.152 0.463 2.197; H 4.833 -1.175 2.035; H 3.919 -0.476 0.706; O 0.689 -2.200 0.538; Si 1.473 -3.608 0.511; I 3.641 -3.443 -0.596; I 1.710 -4.653 2.698; I 0.053 -5.077 -0.822"}}, {"species": "SiI2OCH(CH2N(CH3)2)(CH3)", "spin_in_ωB97M-V": "doublet", "in_PBE0-D3(BJ)": {"bond_lengths_Å": {"C–H": [1.09, 1.1], "C–C": [1.51, 1.53], "C–O": [1.41], "C–N": [1.46, 1.47], "Si–O": [1.66], "Si–I": [2.53, 2.56]}, "further_contact_that_closes_a_ring_Å": {"Si–N": 2.17}, "atoms_Å": "C 0.000 0.000 0.000; H 0.868 -0.628 -0.196; H -0.636 0.000 -0.887; H 0.344 1.020 0.189; C -0.768 -0.531 1.188; H -0.102 -0.564 2.059; C -1.983 0.340 1.507; H -2.431 0.701 0.580; H -1.704 1.204 2.122; N -2.984 -0.489 2.174; C -4.314 0.110 2.170; H -4.337 1.006 2.798; H -5.032 -0.615 2.555; H -4.593 0.366 1.150; C -2.589 -0.844 3.539; H -1.625 -1.350 3.531; H -3.331 -1.521 3.960; H -2.522 0.053 4.163; O -1.196 -1.854 0.947; Si -2.785 -2.324 1.037; I -2.402 -4.835 0.757; I -3.914 -1.533 -1.082"}}, {"species": "I", "spin_in_ωB97M-V": "doublet"}, {"species": "CH3", "spin_in_ωB97M-V": "doublet", "in_PBE0-D3(BJ)": {"bond_lengths_Å": {"C–H": [1.08]}, "atoms_Å": "C 0.000 0.000 0.000; H 0.208 0.568 0.894; H -0.318 -1.029 0.076; H 0.110 0.460 -0.970"}}, {"species": "SiI3OCH(CH2NCH3)(CH3)", "spin_in_ωB97M-V": "doublet", "in_PBE0-D3(BJ)": {"bond_lengths_Å": {"C–H": [1.09, 1.1], "C–N": [1.43], "C–C": [1.51, 1.52], "C–O": [1.41], "Si–O": [1.66], "Si–I": [2.51, 2.52, 2.53]}, "further_contact_that_closes_a_ring_Å": {"Si–N": 1.95}, "atoms_Å": "C 0.000 0.000 0.000; H 0.776 -0.107 -0.765; H -0.979 -0.048 -0.470; H 0.107 -0.823 0.712; N 0.169 1.254 0.670; C 1.369 1.453 1.417; H 1.232 0.995 2.409; H 2.225 0.966 0.942; C 1.531 2.962 1.560; H 2.009 3.349 0.651; C 2.330 3.362 2.773; H 2.413 4.447 2.827; H 3.337 2.941 2.725; H 1.841 3.007 3.682; O 0.232 3.506 1.639; Si -1.024 2.782 0.840; I -2.500 1.123 2.039; I -2.554 4.764 1.180; I -0.975 2.859 -1.665"}}, {"species": "SiIOCH(CH2N(CH3)2)(CH3)", "spin_in_ωB97M-V": "singlet", "in_PBE0-D3(BJ)": {"bond_lengths_Å": {"C–H": [1.09, 1.1], "C–C": [1.51, 1.53], "C–O": [1.41], "C–N": [1.46, 1.47], "Si–O": [1.68], "Si–I": [2.64]}, "further_contact_that_closes_a_ring_Å": {"Si–N": 2.08}, "atoms_Å": "C 0.000 0.000 0.000; H -0.849 -0.611 -0.315; H 0.598 -0.565 0.717; H -0.383 0.893 0.493; C 0.851 0.388 -1.187; H 0.248 0.990 -1.878; C 1.394 -0.842 -1.919; H 1.598 -1.638 -1.203; H 0.690 -1.209 -2.672; N 2.679 -0.486 -2.543; C 3.452 -1.669 -2.928; H 2.935 -2.220 -3.719; H 4.429 -1.352 -3.291; H 3.590 -2.305 -2.057; C 2.479 0.381 -3.713; H 1.945 1.283 -3.420; H 1.906 -0.149 -4.479; H 3.449 0.666 -4.116; O 1.948 1.185 -0.790; Si 3.535 0.755 -1.113; I 3.951 -1.177 0.634"}}, {"species": "I2", "spin_in_ωB97M-V": "singlet", "in_PBE0-D3(BJ)": {"bond_lengths_Å": {"I–I": [2.65]}, "atoms_Å": "I 0.000 0.000 0.000; I 1.816 1.906 -0.337"}}, {"species": "CH3N(CH3)CH2CHCH2", "spin_in_ωB97M-V": "singlet", "in_PBE0-D3(BJ)": {"bond_lengths_Å": {"C–H": [1.08, 1.09, 1.1, 1.11], "C–C": [1.32, 1.49], "C–N": [1.44, 1.45]}, "atoms_Å": "C 0.000 0.000 0.000; H 0.914 -0.580 0.083; H -0.732 -0.118 0.790; C -0.204 0.820 -1.020; H -1.131 1.382 -1.090; C 0.775 1.063 -2.121; H 1.125 2.099 -2.055; H 1.661 0.416 -1.980; N 0.184 0.893 -3.434; C 1.057 1.392 -4.469; H 1.279 2.446 -4.294; H 2.015 0.843 -4.521; H 0.567 1.304 -5.440; C -0.183 -0.482 -3.684; H -0.689 -0.558 -4.647; H -0.863 -0.835 -2.909; H 0.693 -1.155 -3.701"}}, {"species": "SiI3OH", "spin_in_ωB97M-V": "singlet", "in_PBE0-D3(BJ)": {"bond_lengths_Å": {"O–H": [0.96], "Si–O": [1.63], "Si–I": [2.42, 2.44]}, "atoms_Å": "O 0.000 0.000 0.000; H 0.143 0.934 0.163; Si 1.145 -0.801 -0.834; I 1.426 0.174 -3.047; I 3.279 -0.700 0.334; I 0.362 -3.080 -0.995"}}, {"species": "SiI3OC(CH2)(CH3)", "spin_in_ωB97M-V": "singlet", "in_PBE0-D3(BJ)": {"bond_lengths_Å": {"C–H": [1.08, 1.09], "C–C": [1.33, 1.49], "C–O": [1.37], "Si–O": [1.63], "Si–I": [2.42, 2.43]}, "atoms_Å": "C 0.000 0.000 0.000; H -0.082 -0.945 -0.517; H 0.043 0.900 -0.597; C 0.044 0.015 1.326; C -0.012 -1.178 2.208; H 0.887 -1.232 2.827; H -0.095 -2.090 1.621; H -0.868 -1.109 2.884; O 0.148 1.163 2.070; Si 0.238 2.739 1.681; I 2.220 3.191 0.348; I -1.747 3.450 0.472; I 0.379 3.889 3.805"}}, {"species": "HN(CH3)2", "spin_in_ωB97M-V": "singlet", "in_PBE0-D3(BJ)": {"bond_lengths_Å": {"C–H": [1.09, 1.1], "C–N": [1.45], "N–H": [1.01]}, "atoms_Å": "C 0.000 0.000 0.000; H -0.868 -0.658 0.091; H -0.229 0.743 -0.765; H 0.844 -0.614 -0.354; N 0.241 0.653 1.266; H 0.952 1.363 1.157; C 0.626 -0.271 2.308; H 1.496 -0.897 2.051; H -0.209 -0.944 2.522; H 0.853 0.274 3.225"}}], "relaxed_again_in_plane_waves": {"method": "From the same search, relaxed in rev-vdW-DF2 with the spin held, and with vibrations by finite differences. Its entropy is harmonic, at 1 bar, with softer modes raised to 50 cm⁻¹.", "species": [{"species": "SiI3OCH(CH2N(CH3)2)(CH3)", "in_rev-vdW-DF2": {"spin": "singlet", "entropy_at_298_K_J_per_mol_K": 571, "wavenumbers_cm⁻¹_(imaginary_as_negative)": "24 47 57 66 72 80 99 112 135 171 188 210 243 246 274 312 356 393 402 410 427 475 504 702 832 890 904 1001 1032 1038 1056 1078 1087 1115 1140 1189 1257 1270 1296 1323 1357 1365 1393 1410 1429 1432 1436 1443 1445 1450 1456 2815 2823 2834 2924 2954 2972 2977 2984 3023 3024 3028 3036"}}]}, "notes_on_the_results": {"doubts": ["The total lacks SiI3OCH(CH2N(CH3)2)(CH3) → SiI3OC(CH2)(CH3) + HN(CH3)2, which has no rate but may be faster.", "The total lacks SiI3OCH(CH2N(CH3)2)(CH3) → SiIOCH(CH2N(CH3)2)(CH3) + I2, which has no rate but may be faster.", "In PBE0-D3(BJ), SiI3OCH(CH2NCH3)(CH3) has a rearranged form, with 1 Si–I bond broken, that is about 38 kJ/mol lower. The values are for the intact form."]}, "run_times": ["search over shapes, conformers and spins, with the learned potential OrbMol-v2, 10 runs (2 to 23 atoms): 8 to 240 s each on 4 vCPUs (AMD EPYC).", "rev-vdW-DF2 relaxations and vibrations in plane waves, in the DFT code (23 atoms): 2,107 s on 16 vCPUs (AMD EPYC).", "single points in four functionals in plane waves, in the DFT code, 5 runs (19 to 23 atoms): 79 to 205 s each on 16 vCPUs (AMD EPYC).", "PBE0-D3(BJ) relaxations and vibrations, in the DFT code, 3 runs (19 to 23 atoms): 469 to 1,257 s each on 16 vCPUs (AMD EPYC).", "single points in four functionals, with PBE0's charges and bond orders, in the DFT code, 4 runs (19 to 23 atoms): 125 to 204 s each on 16 vCPUs (AMD EPYC).", "survey of the ways to fall apart, with the learned potential OrbMol-v2 (23 atoms): 82 s on 4 vCPUs (AMD EPYC).", "PBE0 single points without and with spin–orbit coupling, in the DFT code, 6 runs (13 to 23 atoms): 23 to 332 s each on 8 vCPUs (AMD EPYC).", "CCSD(T) in a triple-zeta basis, and MP2 in a quadruple-zeta one, in the DFT code, 4 runs (19 to 23 atoms): 35 to 113 s each on one H200.", "PBE0-D3(BJ) relaxations and vibrations, in the DFT code, 5 runs (1 to 10 atoms): 8 to 673 s each on 4 vCPUs (AMD EPYC).", "single points in four functionals, with PBE0's charges and bond orders, in the DFT code, 5 runs (1 to 10 atoms): 8 to 130 s each on 4 vCPUs (AMD EPYC).", "PBE0 single points without and with spin–orbit coupling, in the DFT code, 6 runs (1 to 17 atoms): 3 to 11 s each on 4 vCPUs (AMD EPYC).", "CCSD(T) in a triple-zeta basis, and MP2 in a quadruple-zeta one, in the DFT code, 2 runs (1 to 4 atoms): 4 to 5 s each on 4 vCPUs (AMD EPYC).", "single points in four functionals in plane waves, in the DFT code, 8 runs (1 to 21 atoms): 61 to 297 s each on 8 vCPUs (AMD EPYC).", "search for a saddle point, with the learned potential OrbMol-v2, 5 runs (23 atoms): 457 to 819 s each on 4 vCPUs (AMD EPYC).", "PBE0-D3(BJ) relaxations and vibrations, in the DFT code, 3 runs (13 to 21 atoms): 58 to 778 s each on 8 vCPUs (AMD EPYC).", "single points in four functionals, with PBE0's charges and bond orders, in the DFT code, 3 runs (13 to 21 atoms): 35 to 198 s each on 8 vCPUs (AMD EPYC).", "CCSD(T) in a triple-zeta basis, and MP2 in a quadruple-zeta one, in the DFT code, 2 runs (13 to 21 atoms): 277 to 461 s each on 32 vCPUs (AMD EPYC).", "CCSD(T) in a triple-zeta basis, and MP2 in a quadruple-zeta one, in the DFT code, 2 runs (2 to 10 atoms): 7 to 8 s each on 8 vCPUs (AMD EPYC).", "PBE0-D3(BJ) saddle search and vibrations, in the DFT code, 2 runs (23 atoms): 436 to 458 s each on 16 vCPUs (AMD EPYC).", "ωB97M-V saddle search, relaxations and vibrations, in the DFT code (23 atoms): 1,176 s on 32 vCPUs (AMD EPYC).", "CCSD(T) in a triple-zeta basis, and MP2 in a quadruple-zeta one, in the DFT code, 2 runs (6 to 17 atoms): 37 to 51 s each on 16 vCPUs (AMD EPYC)."]}